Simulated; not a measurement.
{"formula": "IrS2", "space_group": "Pnma", "property": "dielectric response", "method": {"name": "r²SCAN perturbation theory, at 0 K", "program": "dft", "known_error": "In our tests against measurements, in r²SCAN, electronic permittivities over 5, in transition metals' compounds, were typically 16% too high (12 crystals), and static ones under 20 in those compounds were 13% off (10, mostly measured at room temperature)."}, "notes": ["In our tests on crystals that have gaps under 1.5 eV and no Pb or Bi, the electronic permittivity was up to 40% off.", "The indices and the reflectance, at normal incidence, hold well below the gap and above the vibrations, and the polarisability is by Clausius and Mossotti's relation. A single permittivity is a mean over directions, and the single index and the reflectance follow from the mean electronic permittivity. The principal indices are listed lowest first, and the birefringence is their spread.", "Tensors have x along a and y in the plane of a and b, and a Born tensor is that of the atom at its site's listed position, with a row for each direction of the field. An element's sites are numbered in the structure's order.", "The listed frequencies are harmonic, at Γ and transverse, with each degenerate set given once. Stability away from Γ wasn't calculated.", "The values leave out spin–orbit coupling."], "caution": "Some of these results are doubtful; see the notes after them.", "structure": {"cell": {"a": 19.949, "b": 3.58, "c": 5.655}, "sites": [["Ir", "4c", 0.0773, 0.25, 0.0733], ["Ir", "4c", 0.3038, 0.25, 0.0588], ["S", "4c", 0.1237, 0.25, 0.4531], ["S", "4c", 0.2633, 0.25, 0.6792], ["S", "4c", 0.3591, 0.25, 0.4366], ["S", "4c", 0.4914, 0.25, 0.723]], "relaxed_in": "r²SCAN", "starting_structure": "a measured one from the Crystallography Open Database"}, "values": {"static_permittivity": 16.2, "electronic_permittivity": 14.8, "ionic_permittivity": 1.45, "refractive_index": 3.84, "principal_refractive_indices": [3.608, 3.851, 4.058], "birefringence": 0.45, "reflectance_below_the_gap": 0.345, "electronic_polarisability_Å3_per_formula_unit": 9.9, "static_permittivity_tensor": [[18.8, 0, 0], [0, 15.4, 0], [0, 0, 14.5]], "electronic_permittivity_tensor": [[16.5, 0, 0], [0, 14.8, 0], [0, 0, 13.0]], "born_charges_e": [{"site": "Ir1", "mean": -1.35, "tensor": [[-1.1, 0, 0.28], [0, -0.92, 0], [0.6, 0, -2.04]]}, {"site": "Ir2", "mean": -2.56, "tensor": [[-3.03, 0, 0.26], [0, -1.94, 0], [-0.21, 0, -2.7]]}, {"site": "S1", "mean": 0.7, "tensor": [[0.35, 0, -0.53], [0, 0.43, 0], [-0.31, 0, 1.32]]}, {"site": "S2", "mean": 1.35, "tensor": [[1.24, 0, -0.58], [0, 1.21, 0], [-0.88, 0, 1.6]]}, {"site": "S3", "mean": 1.74, "tensor": [[2.39, 0, -1.07], [0, 1.41, 0], [-0.31, 0, 1.41]]}, {"site": "S4", "mean": 0.12, "tensor": [[0.15, 0, 0.3], [0, -0.19, 0], [0.61, 0, 0.41]]}], "infrared_active_frequencies_cm-1": [67, 86, 97, 113, 128, 146, 159, 236, 237, 277, 294, 299, 311, 327, 335, 338, 342, 344, 351, 351, 362, 371, 374, 404, 406, 434, 478], "permittivity_that_each_adds": [0.01, 0.0, 0.0, 0.0, 0.08, 0.0, 0.0, 0.34, 0.02, 0.11, 0.0, 0.08, 0.19, 0.16, 0.05, 0.08, 0.09, 0.06, 0.02, 0.01, 0.07, 0.0, 0.04, 0.0, 0.0, 0.02, 0.0], "other_optical_frequencies_cm-1": [44, 47, 65, 75, 100, 101, 120, 124, 125, 129, 138, 152, 171, 178, 256, 265, 289, 294, 309, 309, 317, 319, 333, 335, 336, 337, 337, 347, 348, 348, 352, 354, 356, 363, 372, 375, 378, 379, 399, 404, 426, 474], "highest_polar_longitudinal_frequency_cm-1": 478}, "ground_state": {"method": "r²SCAN", "program": "dft", "energy_above_hull_meV_per_atom": 0, "magnetic_order": "none"}, "notes_on_the_results": {"notes": ["The k-mesh may be coarse for the vibrations. It wasn't refined further, since a small error in their forces would change the static permittivity by under 4%.", "The least direct gap is only 0.74 eV in r²SCAN, whose gaps are usually too narrow, so the electronic permittivity and the figures that grow with it may be too large. In our tests r²SCAN's ε∞ was 7% above measurement in GaAs, but 29% in Cu₂O, whose band edge has d states.", "Of the 1.45 that the ions add to the mean permittivity, 0.34 comes from the vibration at 236 cm⁻¹ (kinetic energy 93% S), 0.19 from that at 311 cm⁻¹ (82% S and 18% Ir) and 0.16 from that at 327 cm⁻¹ (80% S and 20% Ir). The polar vibrations' mean frequency, weighted by what each adds and taken over inverse squares, is 260 cm⁻¹. That leaves out those under 128 cm⁻¹, which together add only 0.01.", "The lowest optical vibration's kinetic energy is 76% Ir and 24% S, and the highest one's 100% S.", "The structure's symmetry forbids piezoelectricity.", "The remaining notes are on the crystal's structure and ground state.", "Only estimates put some other structures of this formula higher, so one may still be lower. They rest partly on stored DFT results in the DFT code's r²SCAN, and partly on a structure that a learned potential relaxed, and DFT didn't.", "At its size, the gap in r²SCAN is typically 20 to 40% too narrow, by our tests, and can be under half the real one."]}, "run_times": {"this_property": ["r²SCAN DFPT Γ-point phonons, permittivity and Born charges with their ground state (24 atoms, 96 k-points, further k-points of its own for the field's response): 4.4 min on 16 vCPUs (AMD EPYC)."]}}